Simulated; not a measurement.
{"formula": "C5H3CuIN3S", "space_group": "P2_1/c", "property": "spin–orbit splittings at the band edges", "method": {"name": "r²SCAN with spin–orbit coupling", "program": "dft", "known_error": "In our tests on 11 semiconductors with no atom heavier than tellurium, r²SCAN's split-off energies were typically 5% under the measured ones (in Carrier and Wei, arXiv:cond-mat/0403409), while its gaps are usually too narrow, and its spin splittings have had only one test against measurement (Sakano et al., arXiv:1205.3005)."}, "notes": ["The bands, and so the gap, were made self-consistent with spin–orbit coupling, with no atom moved.", "The crystal has an inversion, which with time reversal keeps every level twofold, so no band's spins are split.", "Coordinates of k are in the reciprocal axes of the conventional cell.", "The remaining notes are on the crystal's structure and ground state.", "r²SCAN+rVV10 puts Cu's and Ag's filled d levels too high, so such a compound's gap is typically 0.6 to 1.1 eV too narrow, and can close."], "values": {"r²SCAN_gap_without_the_coupling_eV": 1.34, "r²SCAN_gap_with_the_coupling_eV": 1.33, "valence_top_at": "zone-boundary point k = (0.5, 0, 0)", "conduction_bottom_at": "near k = (0.46, 0, −0.46)", "valence_spin_splitting_meV": 0, "valence_spin_splitting_coefficient_α_eV_Å": 0, "conduction_spin_splitting_meV": 0, "conduction_spin_splitting_coefficient_α_eV_Å": 0}, "structure": {"cell": {"a": 10.358, "b": 7.543, "c": 10.98, "beta": 106.46}, "sites": [["Cu", "4e", 0.0496, 0.1494, 0.0635], ["C", "4e", 0.0647, 0.7057, 0.7293], ["C", "4e", 0.2114, 0.0744, 0.4919], ["C", "4e", 0.2622, 0.1457, 0.9392], ["C", "4e", 0.3018, 0.0051, 0.4326], ["C", "4e", 0.3529, 0.2187, 0.881], ["N", "4e", 0.0148, 0.7537, 0.8068], ["N", "4e", 0.1922, 0.2501, 0.4959], ["N", "4e", 0.3734, 0.1087, 0.3775], ["H", "4e", 0.1548, 0.5106, 0.0375], ["H", "4e", 0.2454, 0.004, 0.9397], ["H", "4e", 0.3181, 0.6369, 0.9301], ["S", "4e", 0.1359, 0.6405, 0.6211], ["I", "4e", 0.4632, 0.0516, 0.7941]], "relaxed_in": "r²SCAN+rVV10", "starting_structure": "a measured one from the Crystallography Open Database"}, "ground_state": {"method": "r²SCAN+rVV10", "program": "dft", "energy_above_hull_meV_per_atom": 345, "magnetic_order": "none"}, "notes_on_the_results": {"notes": ["Without the coupling, neither edge is a threefold level that lies clear of the other bands, so no split-off energy is given.", "The remaining notes are on the crystal's structure and ground state.", "Its volume ends 6% smaller than in the measured structure from which it began. The calculation leaves out thermal and zero-point expansion."]}, "run_times": {"this_property": ["r²SCAN single point, 2 runs (56 atoms): 11 s (18 k-points) and 21 s (48 k-points) on 16 vCPUs (AMD EPYC).", "r²SCAN single point with band energies, 2 runs (56 atoms, 18 k-points): 24 s (bands at 28 k-points) and 40 s (bands at 59 k-points) on 16 vCPUs (AMD EPYC).", "r²SCAN+SOC single point with band energies (56 atoms, 18 k-points, with a search for the band edges over many further k-points): 55 s on 16 vCPUs (AMD EPYC).", "Together these used 40 vCPU-minutes."]}}